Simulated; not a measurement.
{"formula": "BaZnSn3", "space_group": "I4mm", "property": "Bader charges", "method": {"name": "r²SCAN, with Bader's analysis of the density", "program": "our DFT code", "known_error": "In our tests on over 100 crystals, our DFT code's and VASP's mean charges of an element differed by 0.01 e in the median, and by about 0.3 e at most, in perchlorates, where our DFT code's match a calculation with all the electrons."}, "notes": ["A Bader charge is not an oxidation state: in a salt it's usually smaller, and in an alloy it also counts how the atoms share the space.", "Our own script averages the atoms' charges, and gives any maximum of the density on a bond between two like atoms of a non-metal or metalloid to those atoms.", "Electrons between the atoms, as in an electride, count as an atom's unless the density has a maximum there.", "The values leave out spin–orbit coupling.", "The remaining notes are on the crystal's structure and ground state.", "r²SCAN puts grey tin, the reference for Sn, about 0.1 eV per atom too far below white tin, the metal (against the real difference in Mehl et al., arXiv:2010.07168). So a metal's formation energy can be about 0.1 eV too high for each Sn atom, as our fit to measured intermetallics also finds, with a wide scatter. That changes its energy above the hull only where elemental Sn is a competing phase."], "structure": {"cell": {"a": 5.164, "c": 10.76}, "sites": [["Ba", "2a", 0, 0, 0], ["Zn", "2a", 0, 0, 0.3568], ["Sn", "2a", 0, 0, 0.6068], ["Sn", "4b", 0, 0.5, 0.2518]], "relaxed_in": "r²SCAN", "starting_structure": "a calculated one from the Alexandria database"}, "values": {"mean_charges_e": {"Ba": 1.28, "Zn": -0.11, "Sn": -0.39}, "mean_basin_volumes_Å3": {"Ba": 28.9, "Zn": 20.0, "Sn": 31.5}}, "ground_state": {"method": "r²SCAN", "program": "our DFT code", "energy_above_hull_meV_per_atom": 43, "magnetic_order": "none"}, "run_times": {"this_property": ["Our DFT code, r²SCAN single point with Bader charges (5 atoms, 600 k-points): 18 s on 4 vCPUs (AMD EPYC)."]}}